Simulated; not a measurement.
{"formula": "MgFeTi4O10", "space_group": "Amm2", "property": "spontaneous polarisation and its reversal", "method": {"name": "r²SCAN+U (U = 2.5 eV on Fe and 1.4 eV on Ti), with a search for a non-polar structure from which the Berry phase could be followed, at 0 K", "program": "The DFT code, with our own scripts for that search", "known_error": "The error of these figures isn't known, since our tests against measurement counted no such run."}, "notes": ["Of six far references that were found, DFT was given only the two that a learned potential, PET-OMat, chose after relaxing each itself. No value here is the potential's.", "References were sought only in the cell of the crystal's magnetic order. An antipolar order that needs a larger cell wasn't tried, and could lie far lower, even below the crystal.", "The search can miss a real ferroelectric, as in our tests it did NaNO₂, which reverses by turning its groups.", "The remaining notes are on the crystal's structure and ground state.", "In our tests on oxides, the gap in r²SCAN with a U missed measured ones by 0.5 eV on average, and was about as often too wide as too narrow.", "r²SCAN+U can choose the wrong magnetic order, or give one to a crystal that really has none."], "caution": "Some of these results are doubtful; see the notes after them.", "values": {"spontaneous_polarisation_μC_per_cm2": null, "switching_barrier_upper_bound_meV_per_atom": null, "polar_well_depth_upper_bound_meV_per_atom": null, "ideal_switching_field_upper_bound_MV_per_cm": null}, "structure": {"cell": {"a": 10.076, "b": 3.738, "c": 9.78}, "sites": [["Mg", "2a", 0, 0, 0], ["Fe", "2b", 0.5, 0, 0.3873], ["Ti", "4c", 0.1814, 0, 0.3276], ["Ti", "4c", 0.3149, 0, 0.0607], ["O", "2a", 0, 0, 0.4122], ["O", "2b", 0.5, 0, 0.9891], ["O", "4c", 0.1363, 0, 0.1487], ["O", "4c", 0.1868, 0, 0.8817], ["O", "4c", 0.3074, 0, 0.5085], ["O", "4c", 0.3605, 0, 0.241]], "relaxed_in": "r²SCAN+U (U = 2.5 eV on Fe and 1.4 eV on Ti)", "starting_structure": "a calculated one from the Materials Project"}, "ground_state": {"method": "r²SCAN+U", "program": "dft", "energy_above_hull_meV_per_atom": 1, "magnetic_order": "antiferromagnetic"}, "notes_on_the_results": {"notes": ["Those differ slightly, which adds to the error of any difference between the runs, and can by itself fail a check.", "This run failed a check, so its figures are only in these notes, as calculated, and aren't given as values. The non-polar structure that was found is so distant that, without a firm path to it, it says little of the polar well.", "No polarisation or barrier is given. The reference is a non-polar structure halfway to the reversed crystal, but a point on the way to it couldn't be calculated. Each atom is taken straight to a nearby place of its kind in the reversed copy, so routes on which a group turns far, and most on which layers slide, aren't tried.", "Relaxed with its symmetry held, the reference has space group Pmmm, and came out 502 meV per atom above the crystal.", "With its own axes and origin, it has a = 3.628 Å, b = 5.402 Å and c = 11.151 Å, with Mg at 1a (0, 0, 0), Fe at 1d (0.5, 0, 0.5), Ti at 2r (0, 0.5, 0.2695), Ti at 2s (0.5, 0, 0.2029), O at 1b (0.5, 0, 0), O at 1c (0, 0, 0.5), O at 2q (0, 0, 0.1754), O at 2r (0, 0.5, 0.1251) and O at 4v (0.5, 0.2784, 0.2969).", "Another reference, in space group Pmmm, lies 541 meV per atom above the crystal. It gives no polarisation, since the electrons' state and its Berry phase couldn't be followed smoothly to it.", "The reference lies so high that it says little of how firmly the crystal is polar, and no depth is given for the polar well.", "The search found only far references, which take a large shear, or a shift of over 1.2 Å for some atom or 0.56 Å as a root mean square. A real crystal may well not switch by so long a route.", "With a U this crystal's electrons have several states, which weren't searched again in the reference. That could therefore lie lower, so its energy, the well's depth and the field aren't given as values. Where a reference slides back into the crystal, it is relaxed again from a symmetric filling of the orbitals, which can leave it tens of meV per atom too high."]}, "run_times": {"this_property": ["The learned potential PET-OMat, screening of polarisation-switching paths (32 atoms, 6 paths): 1.7 min on 4 vCPUs (AMD EPYC).", "r²SCAN+U relaxation, 7 runs (32 atoms, spin-polarised): from 46 s (32 k-points, 2 steps) to 4.4 min (36 k-points, 13 steps) on 16 vCPUs (Intel Xeon), summing to 15 min.", "r²SCAN+U relaxation, unconverged (32 atoms, 32 k-points, spin-polarised, 30 steps): 26 min on 16 vCPUs (Intel Xeon).", "r²SCAN+U relaxation, with its SCF unconverged (32 atoms, 105 k-points, spin-polarised): 6.7 min on 16 vCPUs (Intel Xeon).", "r²SCAN+U relaxation (32 atoms, 105 k-points, spin-polarised, 10 steps): 25 min on 32 vCPUs (Intel Xeon).", "r²SCAN+U single point (32 atoms, 105 k-points, spin-polarised): 89 s on 16 vCPUs (Intel Xeon).", "r²SCAN+U single point with band energies, 2 runs (32 atoms, 105 k-points, spin-polarised): 4.0 min (bands at 20 k-points) and 5.1 min (bands at 86 k-points) on 16 vCPUs (Intel Xeon).", "r²SCAN+U single point with Berry-phase polarisation, 11 runs (32 atoms, 5×5×5 k-mesh, spin-polarised): 5.0 to 13 min each on 16 vCPUs (Intel Xeon), summing to 93 min.", "r²SCAN+U single point with Berry-phase polarisation, with its SCF unconverged, 2 runs (32 atoms, 5×5×5 k-mesh, spin-polarised): 14 to 35 min each on 16 vCPUs (Intel Xeon).", "r²SCAN+U single point with band energies, 2 runs (32 atoms, 105 k-points, spin-polarised): 64 s (bands at 48 k-points) and 1.8 min (bands at 26 k-points) on 16 vCPUs.", "r²SCAN+U single point with Berry-phase polarisation, 17 runs (32 atoms, 5×5×5 k-mesh, spin-polarised): 34 s to 2.0 min each on 16 vCPUs, summing to 22 min.", "Together these used 73 vCPU-hours."]}}